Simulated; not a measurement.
{"formula": "CdZn2Te3", "space_group": "Cc", "property": "point defect", "of": {"defect": "V on Zn's site", "site": ["Zn", "4a", 0.0008, 0.2542, 0.5026]}, "method": {"name": "r²SCAN+rVV10 supercell at one k-point, searched from several starting structures in PBEsol, corrected for its size, and set against HSE06's band edges", "program": "VASP 6.6.1, with our DFT code for the band edges and the permittivity, and pydefect 0.10.1 for the correction", "known_error": "Twenty-nine levels of Ti to Cu, nearly all in tetrahedral semiconductors, were 0.2 eV from measured ones on average, but both in gaps of over 3.5 eV were 0.8 too high; formation energies were 0.5 eV off for Schottky and Frenkel pairs, nearly all in halides, and a like calculation of neutral oxygen vacancies was 0.8 eV off."}, "notes": ["Charges from +3 to −3 were calculated, in a supercell of 48 atoms whose images lie 11.6 Å apart. There, at one mean-value k-point, away from Γ, VASP relaxed 36 defect structures with PBEsol, and then, with r²SCAN+rVV10, the best at each charge that the defect held. A relaxation stops, often at its first step in the second functional, once it is predicted to gain under 4 meV more in the first or 8 meV in the second, and that gain is counted. One that runs out of steps may have up to 50 meV left. The size correction (after Kumagai and Oba) uses a static permittivity of 10.4 to 10.5 by axis. Of two sites it is on the one that is lowest at a charge of +3, by 0.01 eV in PBEsol. Its other charges were started only there, and on another site its levels may differ.", "Where V has a partly filled d or f shell, its levels are less sure, since r²SCAN misplaces such a shell.", "Only the nearest neighbours are listed, so longer bonds may be left out.", "The remaining notes are on the crystal's structure and ground state.", "The gap in r²SCAN+rVV10 is typically 20 to 30% too narrow, by our tests.", "With spin–orbit coupling a gap in r²SCAN+rVV10 is usually too narrow, so it needn't be nearer the real one than the gap without."], "caution": "Some of these results are doubtful; see the notes after them.", "values": {"host_band_gap_eV": 2.01, "stable_charges": [1, 0], "transition_levels": [{"charges": "+1/0", "above_valence_band_eV": 0.82, "below_conduction_band_eV": 1.19}], "formation_energy_with_fermi_level_at_valence_band_top_eV": {"+1": 0.34, "0": 1.16, "-1": 3.26, "-2": 6.11}, "formation_energy_with_fermi_level_in_mid_gap_eV": 1.16, "growth_for_these_energies": {"favours_the_defect": "most", "chemical_potentials_from_elements_at_0_K_eV": {"V": -0.26, "Zn": -0.06}, "in_equilibrium_with": ["the phases into which the crystal would decompose, in its place", "solid ZnTe from the Materials Project", "solid VTe from the Materials Project"]}, "unpaired_electrons": {"+1": 2, "0": 3}, "capture_of_a_carrier": {"charge_before": 1, "captures": "electron", "zero_phonon_line_eV": 1.19, "relaxation_energy_eV": 0.23, "mean_phonon_energy_meV": 16, "huang_rhys_factor": 14.6, "classical_barrier_to_nonradiative_capture_eV": 1.02, "emission_peak_if_radiative_eV": 0.96, "emission_width_at_300_K_eV": 0.26}}, "structure": {"cell": {"a": 7.614, "b": 13.23, "c": 7.596, "beta": 109.18}, "sites": [["Cd", "4a", 0, 0.086, 0], ["Zn", "4a", 0.0006, 0.4169, 0.0019], ["Zn", "4a", 0.0008, 0.2542, 0.5026], ["Te", "4a", 0.1092, 0.4183, 0.3699], ["Te", "4a", 0.133, 0.2598, 0.8716], ["Te", "4a", 0.1357, 0.0927, 0.3904]], "relaxed_in": "r²SCAN+rVV10", "starting_structure": "a calculated one from the Alexandria database"}, "ground_state": {"method": "r²SCAN+rVV10", "program": "our DFT code", "energy_above_hull_meV_per_atom": 5, "magnetic_order": "none"}, "notes_on_the_results": {"notes": ["Aligned by the mean electrostatic potential, HSE06's valence-band top lies 0.25 eV below r²SCAN+rVV10's, and its conduction-band bottom 0.21 eV above r²SCAN+rVV10's, whose gap is 1.56 eV with the supercell's settings. These values leave out spin–orbit coupling, which narrows the ground state's gap by 0.27 eV. Unless it is said below, a deep level stays put while those edges move, so its depth changes by that edge's shift.", "No negative state was found to be stable in the gap (though the crossing (0/−1) lies only 0.09 eV inside the conduction band).", "At a charge of +1, with two unpaired electrons and 87% of the atoms' spin on one V, it has 4 Te at 2.66 Å, where Zn had 4 Te at 2.64 Å. At a charge of 0, with three unpaired electrons and 92% of the atoms' spin on one V, it has 4 Te at 2.70 to 2.74 Å, where Zn had 4 Te at 2.64 Å.", "These energies put the crystal 5 meV per atom above its competing phases of other formulas, which is within the functional's error, so it is taken as level with them, which narrows the chemical potentials' range or fixes them.", "At a charge of +1 the defect can capture an electron from the conduction-band bottom, which frees 1.19 eV. The atoms then move, by 4.1 amu^½ Å in mass-weighted distance, and give 0.23 eV to phonons, so the emission peaks at 0.96 eV. Of that relaxation, 0.05 eV is the correction for the cell's size, mostly for the ions' polarisation beyond it. The motion and its forces are only those within the cell. By the forces that set off that motion, the phonons' mean energy is 16 meV, and so the Huang–Rhys factor is 15. That makes the band 0.14 eV wide at half its height in the cold, and 0.26 eV at 300 K. The two states' parabolas cross 1.0 eV up, which is the classical barrier to capture without light. Any error in HSE06's gap passes into these energies. Stiff modes rule the phonons' mean energy, so the Huang–Rhys factor is a lower bound. This isn't the light of a transition within V's own d or f shells, which wasn't calculated. In our tests in GaN, this method's emission peaks were 0.15 to 0.9 eV too low.", "These numbers aren't settled, and are only for information. With the Fermi level at the valence-band top, the formation energy came out at 10.60 eV at a charge of −3.", "With the Fermi level at the valence-band top, the formation energy is 1.55 eV at a charge of +3. By these runs that charge is never stable, and in a larger cell the defect may not keep it."]}, "run_times": {"this_property": ["Our DFT code, r²SCAN single point, 2 runs (12 atoms): 14 s (3×3×3 k-mesh) and 1.9 min (5×5×5 k-mesh) on 4 vCPUs.", "Our DFT code, r²SCAN single point with band energies (12 atoms, 3×3×3 k-mesh, bands at 72 k-points): 14 s on 16 vCPUs (AMD EPYC).", "Our DFT code, r²SCAN single point with band energies (12 atoms, 3×3×3 k-mesh, bands at 5 k-points): 17 s on 4 vCPUs (Intel Xeon Platinum 8488C).", "Our DFT code, HSE06 single point (12 atoms, 3×3×3 k-mesh): 80 s on 16 vCPUs (Intel Xeon).", "Our DFT code, r²SCAN single point with band energies (12 atoms, 4×4×4 k-mesh, bands at 4 k-points): 27 s on 4 vCPUs (Intel Xeon Platinum 8488C).", "Our DFT code, r²SCAN DFPT Γ-point phonons, permittivity and Born charges with their ground state (12 atoms, 36 k-points, 135-point k-mesh for the density and further k-points of its own for the field's response): 2.5 min on 16 vCPUs (AMD EPYC).", "pydefect, finite-size charge corrections, 40 runs: 2 to 3 s each on 4 vCPUs, summing to 89 s.", "Its runs, timed or not, include those on the perfect crystal, and any on an element, but not those behind its hull of competing phases."]}}